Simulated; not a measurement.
{"formula": "LiGdCu2F8", "space_group": "I422", "property": "magnetic ground state among collinear orders", "method": {"name": "r²SCAN+U (U = 3 eV on Cu)", "program": "dft", "known_error": "It can choose the wrong order, or give one to a crystal that really has none, and on three antiferromagnets of divalent Cu in our tests, r²SCAN with a U made the strongest coupling 1.3 to 1.9 times the measured one. Its competing phases and elements may have used any of our builds. Put on one zero, their energies agreed within 0.13 meV per atom in nine of ten, but about one magnetic run in fifty ended in another state."}, "notes": ["The moments are spins alone, and a site's is that within a sphere whose radius is about 0.4 of its atom's shortest bond.", "In our tests on five chlorides and bromides, the gap in r²SCAN with a U was up to 1.5 eV too narrow. We have tested no fluoride, whose gap may be several eV too narrow."], "caution": "Some of these results are doubtful; see the notes after them.", "structure": {"cell": {"a": 5.277, "c": 10.278}, "sites": [["Li", "2a", 0, 0, 0], ["Gd", "2b", 0, 0, 0.5], ["Cu", "4d", 0, 0.5, 0.25], ["F", "16k", 0.1836, 0.3173, 0.6217]], "relaxed_in": "r²SCAN+U (U = 3 eV on Cu)", "starting_structure": "a calculated one, made by putting other elements into a structure from the Materials Project or the Crystallography Open Database and relaxing it with the learned potential PET-OMat"}, "values": {"magnetic_order": "ferrimagnetic", "kind_of_order_is_decided_in_this_method": false, "net_moment_μB_per_formula_unit": 5.0, "magnetisation_T": 0.41, "site_moments_μB": {"Gd": 6.87, "Cu": -0.8, "F": -0.05}, "list_of_orders": [{"order": "the ground state's order (spins opposed in none of the Cu–Cu pairs at 3.73 Å, none at 5.14 Å and all of the Cu–Gd pairs at 3.68 Å)", "energy_meV_per_magnetic_atom": -2.2}, {"order": "spins opposed in half of the Cu–Cu pairs at 3.73 Å, half at 5.14 Å and 3/4 of the Cu–Gd pairs at 3.68 Å", "energy_meV_per_magnetic_atom": -1.9}, {"order": "spins opposed in none of the Cu–Cu pairs at 3.73 Å, all at 5.14 Å and half of the Cu–Gd pairs at 3.68 Å", "energy_meV_per_magnetic_atom": -1.7}, {"order": "spins opposed in all of the Cu–Cu pairs at 3.73 Å, none at 5.14 Å and half of the Cu–Gd pairs at 3.68 Å", "energy_meV_per_magnetic_atom": -1.6}, {"order": "parallel spins", "energy_meV_per_magnetic_atom": 0}]}, "ground_state": {"method": "r²SCAN+U", "program": "dft", "energy_above_hull_meV_per_atom": 35}, "notes_on_the_results": {"notes": ["By their coarse meshes of k-points, the list's energies can be several meV off.", "The magnetic order is undecided, since the lowest states are too close to rank with confidence. One of them has opposed spins and no net moment, and the values are for another. Spins are opposed in all of the Cu–Gd pairs at 3.68 Å and in none of the Cu–Cu pairs at 3.73 Å.", "This is the lowest state found from nine collinear starts. The list's distances and energies, per Gd or Cu atom, are from rougher runs with fewer k-points, on the structure relaxed from parallel spins. With the full k-points, and relaxed only where that promised a gain, this state lies 2.2 meV per Gd or Cu atom below parallel spins. Relaxing this order promised next to no gain, so its structure is the one to which the parallel start relaxed. The gap depends on the order: in r²SCAN+U and on the same k-points, another state, with opposed spins and no net moment, has a gap that is 0.17 eV wider. The list leaves out further states, from −1.4 up.", "The electrons with a U may settle in several states, and this is the lowest that a search found in this cell."]}}